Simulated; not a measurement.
{"step": "cyclo[CH(Si)CHCHCHCH]* → (Cp)* + Si*", "abbreviations": {"Cp": "cyclopentadienyl, C5H5"}, "face": "hexagonal MoSi₂(10-11)", "about": "Part of a network of reactions for the thermal atomic layer deposition of MoSi2 on itself. The slab was cut from the crystal at rev-vdW-DF2's lattice (a = 4.612, c = 6.600 Å), and is 6.8 Å thick, with its lowest 45% of atoms held and Si outermost. In rev-vdW-DF2 it had the lowest surface energy, by only 0.7%, of 24 endings of 6 low-index faces that aren't polar, each in its smallest cell, at chemical potentials midway between those of the film's equilibria with its two neighbouring solids. In rev-vdW-DF2's tests of this slab with Cl, CO and an adatom, a finer k-mesh than the energies' moved an energy of adsorption by up to 0.02 eV (1.5%), a wider cell (where the site was the same) by 0.02 eV (1.3%), and more held layers by 0.03 eV (2.0%), where the percentages are of those energies' mean size. The solid MoSi2 of a cycle's reactions is the usual form, against which this one's static energy is +0.028 eV an atom in rev-vdW-DF2. The film is taken to be this form of the crystal, though it may grow in another, or be amorphous.", "method": "Plane-wave PAW DFT in our DFT code. rev-vdW-DF2 made the structures and vibrations, from starts that learned potentials proposed, and r²SCAN+rVV10, optB88-vdW and RPBE are single points on those structures. optB88-vdW is close kin to rev-vdW-DF2, so their agreement shows little, and RPBE has no dispersion, so it binds large fragments too weakly. A star marks what is adsorbed. Each fragment is alone in its cell on a clean face, where a film that grows is crowded and rough. Energies are electronic, with no zero-point energy unless they say so. The slab is Mo18Si42, with its lowest 27 atoms held, in a cell of 1.07 nm² by 25 Å, with a dipole correction. Its k-mesh is 2×2 shifted for structures and 3×3 for energies, which are extrapolated from a Gaussian smearing of 0.2 eV. Each energy had a search for lower electronic states. rev-vdW-DF2's also tested for a magnet, and the other methods have spin only where it found one. Wavenumbers are with the slab held still, so by the reduced mass the stretch of a bond to one of its atoms is too low, by up to about half where that atom is much the lighter. Reactants and products are each at their lowest found, and apart, from runs that aren't among those timed here. Atoms count as bonded within 1.22 times the sum of their covalent radii plus 0.1 Å, and hollows of different stacking aren't told apart.", "search": "The learned potential PET-MAD began 18 scans and 40 guesses with the bonds half made, and refined the lowest, which it also tried at 24 other places. Another learned potential climbed from 32 copies of the lowest tops. DFT tried 3 of the lowest paths, and a lower one may exist. Moves between sites and conformers are taken to be faster than the step. One calculator jumped between all these structures, which is the likely cause of any warning on its trajectory's energy.", "known_errors": ["Against 15 barriers of small molecules on Ru, Rh, Ir and NiAl, derived from measurements (three are those of functionals that match molecular beams, one of them RPBE), the mean absolute error was 0.41 eV (46% of the mean size) in rev-vdW-DF2, 0.50 (55%) in r²SCAN+rVV10, 0.35 (39%) in optB88-vdW and 0.16 (18%) in RPBE. On average rev-vdW-DF2 put the 7 from the gas 0.56 eV (77%) too low, the 5 splittings on the surface 0.29 eV (31%) too low and the 3 recombinations 0.28 eV (22%) too high. In rev-vdW-DF2, 29 differences between them of over 0.2 eV (0.87 on average) were 58% off, and 86% had the right sign. So rev-vdW-DF2 missed our pass mark (0.2 eV and 25%, with differences under 50% off and 85% right in sign). RPBE met it. Trends between faces are barely tested. No measured case had a halogen, a precursor or a large ligand, or was on Mo or a silicide.", "A random 162 steps were searched again on PET-MAD alone, about three times as hard and from another seed. In rev-vdW-DF2 its top was over 0.1 eV lower (about 14% of a typical barrier) in 24, and that much higher in 11. Only 10 of the lower ones were converged saddles that lead to the products, and those were at most 0.5 eV lower.", "As a test of the program alone, VASP made r²SCAN+rVV10 single points on the same structures for 1099 steps of smaller fragments without spin. Its barriers differed from our DFT code's by a mean 0.004 eV (0.6% of their mean size), and by at most 0.03."], "outcome": "The top is a saddle that was converged on DFT's forces, with a negative curvature along its mode. DFT relaxations from its two sides gave the structures before and after it. Those could stop at 0.05 eV/Å, so either may be a shelf and no true minimum.", "top_above_the_reactants_eV": {"rev-vdW-DF2": 1.24, "r²SCAN+rVV10": 1.34, "optB88-vdW": 1.2, "RPBE": 1.02, "range": "0.32 eV, 27% of their mean size (0.14 eV without RPBE)"}, "reaction_energy_eV": {"rev-vdW-DF2": 0.65, "r²SCAN+rVV10": 0.67, "optB88-vdW": 0.61, "RPBE": 0.52, "range": "0.15 eV, 24% of their mean size (0.06 eV without RPBE)", "signs": "agree"}, "rates": {"about": "By transition-state theory, at kT/h over the highest in free energy of the top and the two sides, with no tunnelling, diffusion or count of equivalent paths. Where two fragments meet, a constant is per site, and is to be multiplied by both coverages. The adsorbate's atoms vibrate harmonically on a rigid slab, with imaginary modes and those under 50 cm⁻¹ raised to that, which understates the entropy of what is loosely bound.", "°C": [200, 300, 400], "forward": {"rev-vdW-DF2_zero_point_change_to_the_top_eV": -0.03, "rev-vdW-DF2_prefactor_over_the_top_at_300_°C_per_s": "8.1e+13", "log10_rate_constant_per_s": {"rev-vdW-DF2": [0.9, 3.3, 4.9], "r²SCAN+rVV10": [-0.1, 2.4, 4.2], "optB88-vdW": [1.3, 3.6, 5.2], "RPBE": [3.3, 5.2, 6.6], "range": [3.4, 2.8, 2.4], "range_without_RPBE": [1.4, 1.2, 1.0]}}, "backward": {"rev-vdW-DF2_zero_point_change_to_the_top_eV": 0.0, "rev-vdW-DF2_prefactor_over_the_top_at_300_°C_per_s": "4.4e+12", "log10_rate_constant_per_s": {"rev-vdW-DF2": [6.3, 7.5, 8.3], "r²SCAN+rVV10": [5.5, 6.8, 7.7], "optB88-vdW": [6.4, 7.5, 8.3], "RPBE": [7.3, 8.3, 8.9], "range": [1.8, 1.5, 1.2], "range_without_RPBE": [0.9, 0.7, 0.6]}}}, "in_rev-vdW-DF2": {"apart": {"cyclo[CH(Si)CHCHCHCH]*": "Si to 2 Mo and 3 Si; C to 1 Si (×2)", "(Cp)*": "C to 1 Si (×2)", "Si*": "Si to 1 Mo and 4 Si"}, "along_the_path": {"before": {"eV_against_the_top_on_the_structures_mesh": -0.47, "parting_Si1–C2_Å": 1.95, "bonded": "Si to 1 Mo and 4 Si"}, "top": {"eV_against_the_top_on_the_structures_mesh": 0.0, "parting_Si1–C2_Å": 2.42, "bonded": "Si to 1 Mo and 4 Si; C to 1 Si"}, "after": {"eV_against_the_top_on_the_structures_mesh": -0.21, "parting_Si1–C2_Å": 3.34, "bonded": "Si to 1 Mo and 4 Si; C to 1 Si"}}, "at_the_top": {"bonds_to_the_slab_Å": {"Si1–Si(s)": [2.37, 2.43, 2.46, 2.57], "Si1–Mo(s)": [2.82], "C8–Si(s)": [2.3]}, "own_bonds_Å": {"Si1–C2": 2.42, "C2–C4": 1.45, "C4–C6": 1.37, "C6–C8": 1.46, "C2–C10": 1.42, "C8–C10": 1.43}, "bader_charge_e": -0.18, "bader_charges_e": {"Si1": 0.08, "C2": -0.15, "C4": -0.05, "C6": -0.05, "C8": -0.21, "C10": -0.06}, "work_function_eV": {"clean": 5.07, "with_it": 4.55}, "d_band_centre_of_the_bonded_atoms_when_clean_eV": -0.28, "largest_move_of_a_slab_atom_Å": 0.25, "wavenumbers_cm-1": "116i 55 75 133 143 196 228 265 325 530 552 721 759 804 810 819 876 882 964 998 1038 1049 1100 1243 1317 1343 1379 1481 3083 3104 3124 3126 3141", "structure_Å": "Si1 0.00 0.00 0.74; C2 0.35 0.86 2.97; H3 -0.68 0.77 3.34; C4 1.42 -0.09 3.27; H5 1.27 -1.08 3.67; C6 2.60 0.47 2.86; H7 3.59 0.02 2.91; C8 2.32 1.79 2.29; H9 3.08 2.56 2.13; C10 0.94 2.05 2.50; H11 0.41 2.98 2.26; Mo(s) 0.15 1.34 -1.74; Si(s) 1.07 -1.09 -1.18; Si(s) -2.01 0.10 -0.51; Si(s) -0.84 -2.33 0.05; Si(s) 2.02 1.18 0.09"}}, "run_times": ["a search for a fragment's poses with the learned potential PET-MAD (71 atoms): 587 s on 16 vCPUs (AMD EPYC).", "a search for a step's saddles with the learned potential PET-MAD (71 atoms): 1,147 s on 16 vCPUs (AMD EPYC).", "rev-vdW-DF2 search for a saddle and its ends in our DFT code, with the learned potential PET-MAD choosing the steps, 2 runs (71 atoms): 459 to 3,421 s each on 16 vCPUs (Intel Xeon).", "rev-vdW-DF2 relaxation of a slab in our DFT code (60 atoms): 35 s on 16 vCPUs (Intel Xeon).", "rev-vdW-DF2 single point on a slab in our DFT code, with a search for lower electronic states, 3 runs (60 to 71 atoms): 21 to 267 s each on 16 vCPUs (AMD EPYC, Intel Xeon).", "r²SCAN+rVV10 single point on a slab in our DFT code, with a search for lower electronic states, 2 runs (60 to 71 atoms): 94 to 164 s each on 16 vCPUs (Intel Xeon).", "optB88-vdW single point on a slab in our DFT code, with a search for lower electronic states, 2 runs (60 to 71 atoms): 38 to 61 s each on 16 vCPUs (AMD EPYC, Intel Xeon).", "RPBE single point on a slab in our DFT code, with a search for lower electronic states, 2 runs (60 to 71 atoms): 33 to 42 s each on 16 vCPUs (AMD EPYC, Intel Xeon).", "searches for saddles and their ends with a learned potential, and not DFT (71 atoms): 33 s on one shared H100.", "rev-vdW-DF2 force constants of an adsorbate by finite differences in our DFT code, 2 runs (71 atoms): 371 to 740 s each on 16 vCPUs (AMD EPYC, Intel Xeon)."]}